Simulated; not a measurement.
{"formula": "Cu3Ga2(SeO3)6", "space_group": "P2_1/c", "property": "surface energy and band edges", "of": {"face": "(0 1 0)", "terminations": ["Cu (out of CuGa2), with 3 O (out of 4 O) at 0.23 Å, SeO at 0.78 Å, Cu at 1.02 Å, SeO (out of Se2O) at 1.58 Å, 2 O at 1.91 Å, half a plane of O at 2.18 Å and Se2O at 2.50 Å beneath it as cut", "half a plane of O, with Se (out of Se2O) at 0.56 Å, O at 1.28 Å, O (out of 4 O) at 1.97 Å, 2 Ga (out of CuGa2) at 2.19 Å and 4 O at 2.42 Å beneath it as cut"]}, "method": {"name": "r²SCAN on a slab, with HSE06 for the band edges that are marked so", "program": "dft", "known_error": "Magnets with a gap are untested, and on ten faces of other crystals ionisation energies were on average 0.8 eV too low in r²SCAN and 0.4 eV off in HSE06, and up to 1.7 and 1.1 too low."}, "notes": ["The slab was started in the crystal's magnetic order, and no other was tried at the face.", "The band edges are the crystal's own, and leave out the face's states in the gap, which either side may hold.", "The moments are sizes, for each element's outermost atoms, however deep those lie. Each is within a sphere whose radius is about 0.4 of its atom's shortest bond, so a change in that bond at the face changes the value by that alone.", "The cut isn't flat, but goes round some atoms.", "The cut breaks 5.4 Cu–O (1.94 to 2.39 Å) and 5.4 Ga–O (1.96 to 2.09 Å) bonds per nm², for the two new faces together.", "The slab's two sides differ, so its energy and stress are their means, and any pair of numbers is in the order of the terminations.", "The slab's atoms weren't shaken in DFT, so any distortion that orders the orbitals at the face may have been missed. In our tests with a U on six faces whose ions have a choice of orbitals, shaking lowered two surface energies, by 12 and 23%.", "The slab is bare and stoichiometric. A learned potential (PET-OMat) chose its cut and starting positions, from which r²SCAN relaxed it, with its middle held. A reconstruction may have been missed.", "The remaining notes are on the crystal's structure and ground state.", "r²SCAN can choose the wrong magnetic order, or give one to a crystal that really has none."], "caution": "The crystal's structure or ground state is in some doubt; see the notes after the results.", "structure": {"cell": {"a": 12.279, "b": 8.19, "c": 7.605, "beta": 95.84}, "sites": [["Cu", "2a", 0, 0, 0], ["Cu", "4e", 0.1206, 0.1243, 0.3681], ["Ga", "4e", 0.3254, 0.5064, 0.1342], ["Se", "4e", 0.1069, 0.6885, 0.1877], ["Se", "4e", 0.2866, 0.0972, 0.0517], ["Se", "4e", 0.4561, 0.698, 0.862], ["O", "4e", -0.0009, 0.7335, 0.5427], ["O", "4e", 0.017, 0.5362, 0.2451], ["O", "4e", 0.1781, 0.0323, 0.154], ["O", "4e", 0.177, 0.594, 0.0364], ["O", "4e", 0.2465, 0.0171, 0.8496], ["O", "4e", 0.2498, 0.1985, 0.5126], ["O", "4e", 0.3673, 0.7331, 0.1913], ["O", "4e", 0.3869, 0.526, 0.9116], ["O", "4e", 0.4463, 0.1107, 0.756]], "relaxed_in": "r²SCAN", "starting_structure": "a measured one from the Crystallography Open Database", "slab": {"atoms": 174, "thickness_A": 24.6, "surface_cell": {"a": 7.6, "b": 12.28, "gamma": 84.2}}}, "values": {"mean_surface_energy_J_per_m2": 0.58, "ionisation_energy_eV": [6.5, 6.97], "electron_affinity_eV": [5.28, 5.74], "ionisation_energy_hse06_eV": [7.51, 8.03], "electron_affinity_hse06_eV": [4.16, 4.67], "empty_surface_states_below_conduction_bottom_eV": 0.22, "mean_tensile_surface_stress_averaged_over_directions_N_per_m": 0.3, "outer_atoms_move_out_from_slab_middle_A": [{"Cu": -0.32}, {"O": -0.37}], "moment_within_spheres_of_topmost_atoms_μB": [{"Cu": 0.62}, {"Cu": 0.64}], "their_moment_within_spheres_in_the_crystal_μB": [{"Cu": 0.67}, {"Cu": 0.66}]}, "ground_state": {"method": "r²SCAN", "program": "dft", "energy_above_hull_meV_per_atom": 0, "magnetic_order": "antiferromagnetic"}, "notes_on_the_results": {"notes": ["The remaining notes are on the crystal's structure and ground state.", "Without a U, the gap in r²SCAN of a compound with moments on an open d shell can be several times too narrow."]}, "run_times": {"this_property": ["The learned potential PET-OMat, first guess at the structure, which DFT may not use (58 atoms): 12 s on 4 vCPUs (Intel Xeon).", "The learned potential PET-OMat, screening and relaxations of candidate slabs, 6 runs: from 8 s (at most 96 atoms) to 17 min (at most 200 atoms, 12 faces) on 16 vCPUs (AMD EPYC), summing to 29 min.", "r²SCAN relaxation in a fixed cell, 6 runs (spin-polarised, cell with vacuum): from 5.7 min (116 atoms, 4 k-points, 10 steps) to 29 min (174 atoms, 6 k-points, 15 steps) on 16 vCPUs (Intel Xeon), summing to 87 min.", "r²SCAN single point, 15 runs (spin-polarised): from 50 s (58 atoms, 24 k-points) to 15 min (174 atoms, 6 k-points, cell with vacuum) on 16 vCPUs, summing to 98 min.", "r²SCAN single point (174 atoms, 40 k-points, spin-polarised, cell with vacuum): 32 min on 32 vCPUs (Intel Xeon).", "r²SCAN single point with band energies, 4 runs (spin-polarised): from 31 s (58 atoms, 12 k-points, bands at 1 k-point) to 30 min (174 atoms, 12 k-points, bands at 17 k-points, cell with vacuum) on 16 vCPUs, summing to 84 min.", "HSE06 single point with band energies (58 atoms, 8 k-points, bands at 1 k-point, spin-polarised): 2.6 min on 32 vCPUs (Intel Xeon).", "HSE06 single point (116 atoms, 4 k-points, spin-polarised, cell with vacuum): 23 min on 16 vCPUs (Intel Xeon).", "HSE06 single point (116 atoms, 6 k-points, spin-polarised, cell with vacuum): 15 min on 32 vCPUs (Intel Xeon).", "Together these used 112 vCPU-hours.", "These runs were for 3 cuts of its faces together."]}}